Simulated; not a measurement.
{"formula": "LiPdPb", "space_group": "P6_3/mmc", "property": "electric field gradients and quadrupole couplings", "method": {"name": "r²SCAN", "program": "our DFT code", "known_error": "In our tests on 74 crystals, 83 quadrupole couplings of various elements lay typically 10% from the measured ones, and within 25% four times in five, though small ones can be far off."}, "notes": ["The gradients are for atoms at rest. Vzz is the tensor's principal value of largest size. A coupling is the size of eQVzz/h, for the isotope's tabulated quadrupole moment Q (Stone, IAEA, INDC(NDS)-0833, 2021).", "Spin–orbit coupling is left out, which can move the gradients at and beside Pb. In our tests it moved some heavy elements' by next to nothing, and Bi's in Bi₂Se₃ by over half.", "The gradient at Pd is what is left of large parts that cancel. In our repeats of gradients over 0.3 × 10²¹ V/m² that passed our other checks, our DFT code's and VASP's sizes differed by over a quarter at 3 of 36 sites of Pd and 12 of 55 of Pt.", "We haven't compared a gradient at Pb with measurement, so the known error doesn't cover it."], "caution": "Some of these results are doubtful; see the notes after them.", "values": {"sites": {"Li": {"Vzz_1e21_V_per_m2": 0.03}, "Pd": {"Vzz_1e21_V_per_m2": 3.77, "asymmetry": 0.0, "isotope": "105Pd", "quadrupole_coupling_size_MHz": 60.2, "highest_NQR_line_MHz": 18.0}, "Pb": {"Vzz_1e21_V_per_m2": 28.2, "asymmetry": 0.0}}}, "structure": {"cell": {"a": 4.738, "c": 5.793}, "sites": [["Li", "2a", 0, 0, 0], ["Pd", "2c", "1/3", "2/3", 0.25], ["Pb", "2d", "1/3", "2/3", 0.75]], "relaxed_in": "r²SCAN", "starting_structure": "a calculated one from the Alexandria database"}, "ground_state": {"method": "r²SCAN", "program": "our DFT code", "energy_above_hull_meV_per_atom": 20, "magnetic_order": "none"}, "notes_on_the_results": {"notes": ["At Pd and Pb, a coarser mesh of k-points may change the gradient by up to a quarter, or by 0.04 × 10²¹ V/m² where it is small.", "At Li the asymmetry comes out as 0.00, with Vzz along c (towards a neighbouring Li), and 7Li's coupling and highest NQR line as 0.03 and 0.015 MHz. Only Vzz is given as a value, and it shows only that the gradient is near zero, since in a metal so small a one may be mostly the k-mesh's noise.", "The remaining notes are on the crystal's structure and ground state.", "The crystal lies 20 meV per atom above another structure of this formula, one from our own calculations in space group Cmcm."]}, "run_times": {"this_property": ["Our DFT code, r²SCAN single point with electric field gradients, 2 runs (6 atoms): 19 s (2,156 k-points) and 24 s (4,046 k-points) on 4 vCPUs (Intel Xeon)."]}}